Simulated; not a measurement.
{"subject": "Segregation of H to the coincidence interface of Ir(111) with TiN(001)", "series": ["Guests at the coincidence interface of Ir(111) with TiN(001), in which the guest changes", "H at the interfaces of Ir (fcc), in which the other material or the faces that meet changes"], "method": "Plane-wave PAW r²SCAN, at a cutoff of 570 eV, with no spin–orbit coupling, zero-point energy or entropy. The periodic cell has 184 sites and one guest for every 1.02 nm² of the interface, 9.8 Å from its images. Its size is fixed, and its second interface, whose atoms are held, is 13.5 Å away across the Ir. The learned potential PET-MAD proposed forms at the interface from 112 starts. r²SCAN relaxed 10 of those forms, mostly the likeliest to be lowest. The perfect crystal, in a cell of 108 sites, was searched likewise. The starts had the guest both on sites and in holes, and an atom that it replaces goes to the perfect crystal. A guest beside a vacancy wasn't tried, and a large one may lie lower there. Nor was it tried on the sites of the TiN or inside that, where it may lie lower. Relaxations ran to 0.015 eV/Å, looser than the program's default, on 4 k-points with a Gaussian smearing of 0.25 eV. Each energy is a single point on 25 k-points, at a smearing of 0.15 eV, with a search for lower electronic states, extrapolated to no smearing. In those the program solves a few k-points and interpolates to the rest, which isn't its default, and the search's trials take a coarser mesh. The other cells' meshes are about as dense. The other methods are such single points on r²SCAN's lowest structures, scaled to their own volume of Ir: PBEsol (480 eV, lengths × 0.9959) and RPBE (480 eV, lengths × 1.011). Neighbours are an element's atoms up to 1.25 times as far as its nearest. A segregation energy is a form's energy less that of the guest's lowest form in the perfect crystal, so a negative one means that the interface binds it. Whether the guest would dissolve or precipitate isn't tested.", "known_errors": "In our tests on 6 cases at interfaces, twice the area moved the lowest segregation energy by 0.04 eV on average (8% of the mean size, and at most 0.11 eV), and the change in the work of separation by 0.07 eV on average (8% of the mean size, and at most 0.18 eV). Harder searches on other potentials found a form over 0.05 eV lower, in the bulk or at the interface, in none of 20 random cases, and on the faces in 4 of 20. None of those tests had a compound wire or SiO2. ", "lab_check": "Too few measurements could be compared to pass or fail our segregation energies at interfaces. Against the only one, a loosely measured enthalpy at Al's interface with Al₂O₃, r²SCAN bound the guest too weakly, by 57% of the measured size.", "clean_interface": {"method": "r²SCAN", "surface_cells_of_wire_and_partner": [16, 11], "angle_between_their_shortest_lattice_vectors_deg": 4.3, "wire_strain_percent": 0, "partner_principal_strains_percent": [3.6, 0.3], "wire_thickness_A": 13.5, "partner_thickness_A": 8.8, "wire_atoms_in_a_full_layer": 16, "wire_atoms_added_at_the_interface": 0, "wires_outer_layers": [{"atoms": 16, "spacing_from_the_partners_first_layer_A": 2.41}], "pairs_across_the_interface": {"Ir-N": {"shortest_A": 2.13, "within_2.54_A": {"pairs_per_nm2": 3.9, "mean_A": 2.17}}, "Ir-Ti": {"shortest_A": 2.52, "within_3.61_A": {"pairs_per_nm2": 42.0, "mean_A": 2.97}}}, "work_of_separation_J_m2": 2.15, "work_of_parting_one_layer_within_the_wire_J_m2": 4.03, "found_by": "learned potentials' searches over translations and the number of the wire's atoms, with the lowest forms relaxed in r²SCAN. The orientation and termination were chosen, and the interface was kept sharp."}, "in_the_perfect_crystal": [{"form": "interstitial", "r²SCAN": {"nearest_site_of_the_clean_cell_A": 1.92, "guest_to_neighbours_A": {"Ir": [1.96, 1.96, 1.97, 1.97, 1.97, 1.97]}, "guest_Voronoi_volume_A3": 7.6, "largest_move_of_the_host_A": 0.05, "guest_Bader_charge_e": -0.02}}, {"form": "interstitial", "r²SCAN": {"nearest_site_of_the_clean_cell_A": 1.66, "guest_to_neighbours_A": {"Ir": [1.77, 1.77, 1.77, 1.77]}, "guest_Voronoi_volume_A3": 8.7, "largest_move_of_the_host_A": 0.1, "guest_Bader_charge_e": -0.19, "above_the_lowest_eV": 0.16}}], "at_the_interface": [{"form": "interstitial, 0.5 Å from the plane", "such_places_per_nm2": 0.98, "r²SCAN": {"nearest_site_of_the_clean_cell_A": 1.71, "guest_to_neighbours_A": {"Ir": [1.79, 1.79, 1.81], "N": [1.97]}, "guest_Voronoi_volume_A3": 8.7, "largest_move_of_the_host_A": 0.08, "guest_Bader_charge_e": -0.1, "segregation_energy_eV": -0.8}}, {"form": "interstitial, 0.5 Å from the plane", "such_places_per_nm2": 0.98, "r²SCAN": {"nearest_site_of_the_clean_cell_A": 1.74, "guest_to_neighbours_A": {"Ir": [1.78, 1.81, 1.85], "N": [2.1], "Ti": [2.19, 2.65]}, "guest_Voronoi_volume_A3": 8.8, "largest_move_of_the_host_A": 0.13, "guest_Bader_charge_e": -0.17, "segregation_energy_eV": -0.77}}, {"form": "interstitial, 0.3 Å from the plane", "such_places_per_nm2": 0.98, "r²SCAN": {"nearest_site_of_the_clean_cell_A": 1.66, "guest_to_neighbours_A": {"Ir": [1.71, 1.72], "N": [2.04], "Ti": [2.26, 2.33]}, "guest_Voronoi_volume_A3": 8.5, "largest_move_of_the_host_A": 0.1, "guest_Bader_charge_e": -0.09, "segregation_energy_eV": -0.74}}, {"form": "interstitial, 0.3 Å from the plane", "such_places_per_nm2": 0.98, "r²SCAN": {"nearest_site_of_the_clean_cell_A": 1.65, "guest_to_neighbours_A": {"Ir": [1.7, 1.77], "Ti": [2.12, 2.17], "N": [2.18, 2.52]}, "guest_Voronoi_volume_A3": 8.4, "largest_move_of_the_host_A": 0.11, "guest_Bader_charge_e": -0.17, "segregation_energy_eV": -0.72}}, {"form": "interstitial, 0.3 Å from the plane", "such_places_per_nm2": 0.98, "r²SCAN": {"nearest_site_of_the_clean_cell_A": 1.67, "guest_to_neighbours_A": {"Ir": [1.71, 1.72], "N": [1.93], "Ti": [2.3, 2.35]}, "guest_Voronoi_volume_A3": 8.5, "largest_move_of_the_host_A": 0.11, "guest_Bader_charge_e": -0.06, "segregation_energy_eV": -0.69}}, {"form": "interstitial, 1.9 Å from the plane", "such_places_per_nm2": 0.98, "r²SCAN": {"nearest_site_of_the_clean_cell_A": 1.73, "guest_to_neighbours_A": {"Ir": [1.82, 1.85, 1.86, 2.15]}, "guest_Voronoi_volume_A3": 8.7, "largest_move_of_the_host_A": 0.1, "guest_Bader_charge_e": -0.07, "segregation_energy_eV": -0.41}}], "lowest_form": {"segregation_energy_eV": {"r²SCAN": -0.8, "PBEsol": -0.75, "RPBE": -0.72}, "agreement": "The methods agree on the sign. In r²SCAN, PBEsol and RPBE the interface binds the guest. They span 0.08 eV, or 10% of the largest."}, "cohesion": {"method": "The cell is parted between its two materials by 13 Å of vacuum, with a dipole correction, and relaxed. The change in the work of separation is the guest's energy on the faces less that in its lowest form at the interface (Rice and Wang's measure), so a positive one strengthens it and a negative one embrittles it. This is ideal brittle parting, with no plasticity, and it matters only as far as the guest gathers there. r²SCAN relaxed 4 forms on the faces, all but one from the potential. The two materials stay joined at the cell's second interface.", "lab_check": "This sort missed its lab check, of the sign of a guest's effect on adhesion. With the guest in the lowest form that counted on either face, r²SCAN (in some cases r²SCAN+rVV10) had the right sign in 12 of 13 cases where it lowers a measured adhesion, and in 6 of 11 where it raises one (3 of 11 before we found values on oxides' faces unsound, and stopped counting them). With the guest kept on the wire's face those were 9 of 13 and 9 of 11. Most of the measurements are loose, and a bare face can be far more reactive than a real one.", "with_the_guest_on_the_face_of_the_wire": {"form": "added, 1.7 Å beyond the outermost plane of the face of Ir", "r²SCAN": {"guest_to_neighbours_A": {"Ir": [1.58]}, "largest_move_of_the_host_A": 0.09, "guest_Bader_charge_e": -0.06, "change_in_work_function_eV": -0.01, "segregation_energy_eV": -1.62}, "change_in_work_of_separation_eV_per_guest": {"r²SCAN": -0.82, "PBEsol": -0.68, "RPBE": -0.75}, "at_this_coverage": {"r²SCAN": {"J_m2": -0.13, "percent_of_the_clean_work": -6.0}}, "agreement": "The methods agree on the sign. In r²SCAN, PBEsol and RPBE it lowers the work of separation of the interface. They span 0.14 eV, or 17% of the largest."}, "with_the_guest_on_the_face_of_the_other_material": {"form": "added, 1.8 Å beyond the outermost plane of the face of TiN", "r²SCAN": {"guest_to_neighbours_A": {"Ti": [1.76]}, "largest_move_of_the_host_A": 0.2, "guest_Bader_charge_e": -0.53, "change_in_work_function_eV": 0.63, "segregation_energy_eV": -0.79}, "change_in_work_of_separation_eV_per_guest": {"r²SCAN": 0.01, "PBEsol": 0.38, "RPBE": 0.1}, "at_this_coverage": {"r²SCAN": {"J_m2": 0.0, "percent_of_the_clean_work": 0.1}}, "agreement": "In PBEsol and RPBE it raises the work of this parting, which isn't the easiest. In r²SCAN the value is within 0.05 eV of zero. They span 0.37 eV, or 97% of the largest."}}, "structure": {"about": "The lowest form at the interface, relaxed in r²SCAN, in Å, from the guest outwards. The interface is normal to z.", "cell": [[-2.719, 9.418, 0.0], [-10.875, 0.0, 0.0], [0.257, 1.397, 22.301]], "atoms": "H 0.00 0.00 0.00; Ir -1.37 0.84 -0.78; Ir 0.05 -1.60 -0.80; Ir 1.39 0.83 -0.80; N 0.06 0.08 1.97; Ti 0.45 2.13 1.50; Ti 2.16 -0.33 1.50; Ti -2.06 0.52 1.68; Ti -0.28 -2.15 1.67; Ir -2.74 -1.60 -0.38; Ir 2.76 -1.56 -0.79; Ir -0.02 3.17 -0.82; Ir -1.34 -0.76 -2.96; Ir 1.38 -0.75 -3.02; Ir 0.01 1.61 -3.02; N -2.48 -1.61 1.74; N 1.75 -2.46 1.93; N -1.66 2.59 1.89; N 2.49 1.76 1.95; Ti 0.05 0.04 3.86; Ir 4.01 0.78 -0.76; Ir -1.29 -3.94 -0.46; Ir -4.11 0.79 -0.38; Ir 2.66 3.16 -0.78; Ir -2.69 3.15 -0.74; Ir 1.39 -3.92 -0.82; Ir 0.02 -3.11 -2.99; Ir -2.71 1.60 -2.95; N -0.36 -2.07 3.80; Ir 2.75 1.60 -3.00; N -2.09 0.50 3.82; N 2.12 -0.35 3.96; N 0.40 2.22 3.92; N -0.76 -4.18 1.69; N -4.17 0.94 1.75; N 4.19 -0.76 1.97; N 0.77 4.35 1.91; Ti -2.50 -1.61 3.83; Ti 1.80 -2.52 3.85; Ti 2.48 1.84 3.87; Ir -2.66 -3.11 -2.81; Ti -1.70 2.64 3.84; Ir -4.02 -0.74 -2.81; Ti 3.83 -2.79 1.52; Ti -2.91 -3.73 1.64; Ti 4.53 1.40 1.67; Ti -1.24 4.63 1.61; Ti -4.63 -1.21 1.66; Ir 4.10 -0.75 -2.98; Ir 2.75 -3.11 -3.01; Ir 1.38 3.94 -3.02; Ti -3.80 3.10 1.63; Ir -1.35 3.98 -3.02; Ir 0.00 0.03 -5.19; Ti 2.78 4.08 1.63; Ir 5.40 -1.58 -0.76; Ir 4.10 -3.90 -0.79; Ti -0.74 -4.21 3.82; Ir -4.11 -3.94 -0.73; Ti -4.19 0.95 3.84; Ti 4.21 -0.73 3.92; Ir -2.70 0.02 -5.15; Ir -1.35 -2.33 -5.16; Ir 1.37 -2.32 -5.19; Ir -1.36 2.39 -5.18; Ir 2.76 0.03 -5.19; Ti 0.76 4.37 3.87; Ir 1.39 2.38 -5.20; N 0.03 0.08 6.01; N -2.84 -3.76 3.82; N -4.57 -1.18 3.90; N 4.58 1.38 3.85; N 2.86 3.95 3.84; N -3.82 3.08 3.81; N 3.83 -2.92 3.95; N -1.34 4.78 3.80; Ti -0.36 -2.09 5.91; Ir -5.40 1.61 -2.83; Ti -2.10 0.56 5.95; Ir -4.05 3.95 -2.87; Ir -5.51 3.16 -0.44; Ir 4.11 3.96 -2.92; Ti 2.12 -0.33 6.06; Ti 0.38 2.20 6.03; N -2.47 -1.63 5.95; N 1.75 -2.49 6.00; N 2.47 1.79 6.05; N -1.72 2.65 6.00; Ir -4.03 -2.32 -5.11; Ir 5.47 -3.10 -2.97; Ir -4.05 2.39 -5.14; Ir 0.00 -4.67 -5.18; N 5.88 -3.27 1.94; Ir 4.12 -2.32 -5.17; Ir 4.13 2.40 -5.13; N -5.90 3.49 1.70; N -0.74 -4.20 5.94; N -4.18 0.96 5.98; Ir -5.39 0.04 -5.10; Ir -2.68 -4.67 -5.11; N 4.22 -0.78 6.09; N 0.74 4.34 6.04; Ir 2.74 -4.68 -5.20; Ir 1.37 0.81 -7.37; Ir 0.02 -1.54 -7.42; Ir -1.34 0.82 -7.42; Ti -2.83 -3.77 5.95; Ti -4.57 -1.21 6.05; Ti 4.61 1.41 5.98; Ti 2.84 3.94 5.99; Ti -3.81 3.12 5.94; Ti -1.35 4.73 5.95; Ti 3.84 -2.91 6.12; Ti 5.91 -3.35 3.91; Ti -5.93 3.50 3.85; Ir 2.73 -1.55 -7.37; Ir -2.68 -1.54 -7.42; Ir 0.01 3.17 -7.38; N -0.38 -2.07 7.84; Ti -0.03 -0.01 8.14; N -2.07 0.50 7.89; N 2.08 -0.42 8.13; N 0.36 2.14 8.12; Ir -4.03 0.82 -7.37; Ir 4.13 0.82 -7.34; Ir 2.76 3.17 -7.35; Ir 1.37 -3.89 -7.40; Ir -1.33 -3.89 -7.43; Ir -2.70 3.18 -7.43; Ti -2.39 -1.57 8.14; Ti 1.64 -2.57 8.14; Ti 2.43 1.95 8.21; Ti -1.75 2.67 8.21; Ir 5.48 -4.67 -5.16; N -5.90 3.52 5.98; N 5.93 -3.32 6.07; Ti -0.72 -4.13 8.14; Ti -4.08 0.94 8.21; Ir -4.02 -3.88 -7.34; Ti 4.18 -0.56 8.21; Ir 5.50 -1.53 -7.32; Ir 4.11 -3.90 -7.37; N 4.60 1.39 7.98; N -1.40 4.79 7.88; Ti 0.63 4.36 8.22; N -2.81 -3.73 8.09; N 2.87 3.94 7.98; N -4.50 -1.11 8.16; N -3.80 3.13 8.07; N 3.75 -3.01 8.18; Ir -5.39 3.18 -7.36; Ir 0.04 1.62 -9.59; Ir 1.38 -0.74 -9.62; Ir -1.31 -0.75 -9.64; Ir 2.77 1.59 -9.50; Ir -2.69 1.60 -9.62; Ir 0.05 -3.09 -9.65; Ir 0.31 1.50 10.26; Ir 4.13 -0.76 -9.49; Ir 1.67 -0.88 10.21; Ir 1.40 3.96 -9.54; Ir -4.06 -0.76 -9.60; Ir 2.74 -3.11 -9.59; Ir -1.31 3.99 -9.63; Ir -2.71 -3.12 -9.69; Ir -1.04 -0.88 10.49; Ti -5.84 3.42 8.18; Ti 6.03 -3.50 8.18; Ir -2.41 1.46 10.50; Ir 0.36 -3.25 10.49; Ir -3.82 -0.91 10.27; Ir -2.39 -3.28 10.24; Ir -5.40 1.62 -9.54; Ir 3.06 1.45 10.61; Ir 3.09 -3.26 10.26; Ir -1.00 3.81 10.51; Ir -4.06 3.94 -9.70; Ir 1.70 3.80 10.56; Ir 5.49 -3.10 -9.50; Ir 4.41 -0.91 10.65; Ir -3.74 3.78 10.28; Ir -5.15 1.45 10.55; Ir 4.39 3.79 10.61; Ir -6.75 3.98 -9.52; Ir 5.76 -3.27 10.64"}, "run_times": ["relaxations with the learned potential PET-MAD, which propose the guest's sites, 4 runs (108 to 184 atoms): 157 to 610 s each on 16 vCPUs (AMD EPYC, Intel Xeon).", "r²SCAN relaxation, 4 runs (108 to 109 atoms): 135 to 342 s each on 8 vCPUs (AMD EPYC).", "r²SCAN single point, with a search for lower electronic states, in the DFT code, 7 runs (108 to 185 atoms): 302 to 2,448 s each on 16 vCPUs (AMD EPYC).", "r²SCAN single point, with a search for lower electronic states, in the DFT code, 3 runs (109 to 185 atoms): 42 to 102 s each on one H100.", "PBEsol stresses of the perfect crystal, for its lattice, in the DFT code (1 atoms): 5 s on 16 vCPUs (AMD EPYC).", "PBEsol single point, with a search for lower electronic states, in the DFT code, 7 runs (108 to 185 atoms): 21 to 39 s each on one H200.", "RPBE stresses of the perfect crystal, for its lattice, in the DFT code (1 atoms): 5 s on 16 vCPUs (AMD EPYC).", "RPBE single point, with a search for lower electronic states, in the DFT code, 2 runs (109 to 185 atoms): 26 to 44 s each on one H100.", "RPBE single point, with a search for lower electronic states, in the DFT code, 6 runs (108 to 185 atoms): 22 to 44 s each on one H200.", "r²SCAN relaxation, 12 runs (184 to 185 atoms): 15 to 27 s each on one H200.", "r²SCAN relaxation, 4 runs (184 to 185 atoms): 420 to 692 s each on 16 vCPUs (AMD EPYC, Intel Xeon).", "r²SCAN single point, with a search for lower electronic states, in the DFT code, 4 runs (184 to 185 atoms): 60 to 107 s each on one H200.", "r²SCAN relaxation, 2 runs (184 to 185 atoms): 23 to 29 s each on one H100.", "PBEsol single point, with a search for lower electronic states, in the DFT code (185 atoms): 46 s on one H100."]}